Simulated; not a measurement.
{"material": "amorphous SiO₂/largely crystalline HfO₂ with an oxide layer of Hg, at 3.6×10¹⁴ cations/cm²", "family": "thinner and thicker dipole layers between amorphous silica and largely crystalline hafnia", "design": {"dopant": "Hg", "codopant": null, "share": 50, "cations": 4}, "added_cations_1e14_per_cm2": {"Hg": 3.63}, "method": "Learned potentials made this structure. NEP89 quenched the two films, and PET-MAD relaxed them, and then, with every mass set to 25 u, melted the middle of the stack at 5000 K, held it at 3200 K for 4.5 ps, cooled it to 1400 K in 9 ps and then to 100 K, and relaxed it. r²SCAN at 500 eV (PAW, Γ point, dipole correction) then relaxed it for up to 12 steps, towards 0.12 eV/Å. Atoms tagged 0 stayed where the potentials put them, and those tagged 2 moved as one body. The undoped stacks' and crystalline oxides' values were calculated beforehand in the DFT code, with the same PAW files. A threshold shift is the vacuum step of a blank, which is the same stack with a layer of HfO₂, less this stack's. The blank's layer has as many cations as this one. What HSE06 adds to the blank is taken from a blank with eight. No cell was tested for whether bonds still join the silica to the hafnia.", "check_against_measurements": "At this dose the method failed its check. With La, Al and Y, mean shifts from the blank were 0.165 V off, where predicting no shift gives 0.166, though the three came out in the measured order. From the stack with no layer, which wasn't the check's zero, they were 0.05 V off. The measured values were interpolated or scaled from other doses, and the other elements and quantities are unchecked at this one. No measured shift was compared for Hg.", "limits": "There is no silicon channel, gate metal or fixed charge, and the layer was put at the interface by hand. The potentials have no explicit long-range electrostatics. PET-MAD's energies favour large dipoles more than r²SCAN's do, so it probably exaggerates differences between layers. The slab's free faces can set its gap. The melt's height is fixed by an assumed volume for each oxide, which the added thickness mostly repeats.", "note": "This is one small glass. Its step scatters from glass to glass by 0.6 to 1.2 V, depending on the layer, so only the mean of many is a prediction. A state's shares are as the DFT code divides it among the atoms, and another division would give other shares.", "zero_of_the_shifts": "The blank only adds HfO₂ to HfO₂, which should shift nothing, yet its vacuum step lies 0.21 ± 0.05 V from that of the stack with no layer, for an unknown cause. So the zero of these shifts is unsure by about that much, and those from the blank were mostly more negative than the measured ones.", "threshold_shift_of_all_cells_V": {"mean": -0.625, "standard_error": 0.087, "cells": 96, "mean_from_the_stack_with_no_layer": -0.365}, "left_out_of_the_mean_because": "the gap was under 0.2 eV", "r2SCAN": {"vacuum_step_hafnia_less_silica_eV": -1.042, "slab_gap_eV": 0.092, "highest_filled_state_shares": {"O": 0.92, "Si": 0.0, "Hf": 0.04, "Hg": 0.03}, "lowest_empty_state_shares": {"O": 0.59, "Si": 0.0, "Hf": 0.03, "Hg": 0.37}, "threshold_shift_V": -0.301, "largest_force_left_eV_per_angstrom": 0.109, "dopants": {"Hg": {"effective_coordination_number": 2.21, "oxygen_bond_angstrom": 2.084, "share_of_its_oxygens_on_Si": 0.38, "share_of_its_oxygens_on_Hf": 0.88}}, "Si_O_Si_bridges": 43, "oxygens_on_one_Si": 10, "O_O_bonds": 0}, "structure_from_the_learned_potentials": {"cell_angstrom": [10.5, 10.5, 28.0], "elements": "O O O O O Si Si O Si Si Si O Si Si O O O Si O Si Si O O Si Si Si O O O O O Si O O O O O O O O Si O O O Si O O O O O O O O Si O O O Si Si O Si Si Si O Si O Si O O O O O Hf O O O Hf O Hf O O O O O O O Hf O O O Hf Hf O O O O Hf O O O O O O Hf Hf O Hf O Hf O O Hf O O Hf Hf O O Hf O Hf O Hf O Hf O Hf O O Hf O Hf O O Hf O O O O O O O Hf Hf Hg O Hg O O Hg O Hg", "tags": "10101100000011110010110100110001001100111010000101011100101101001011011021122222121211221221222121211111111222211122211221121112221212122121121111111111", "positions_angstrom": [[10.226, 7.674, 11.151], [6.463, 9.793, 5.337], [8.571, 6.074, 12.442], [7.145, 3.904, 5.717], [5.806, 5.854, 12.299], [9.431, 0.704, 9.126], [5.062, 9.721, 6.175], [4.737, 3.018, 6.261], [2.286, 0.317, 6.254], [1.471, 7.931, 7.523], [6.609, 5.971, 8.61], [3.157, 4.156, 7.991], [2.218, 5.484, 12.028], [10.072, 6.736, 12.475], [1.303, 8.106, 9.116], [3.116, 4.555, 13.053], [5.326, 6.929, 8.235], [5.747, 4.28, 6.452], [2.781, 6.97, 12.126], [3.699, 2.698, 7.45], [0.616, 8.79, 10.405], [4.815, 3.644, 10.86], [3.79, 0.089, 5.618], [4.469, 1.302, 15.228], [8.681, 3.822, 6.285], [6.807, 9.943, 8.604], [10.135, 9.994, 9.928], [4.456, 8.853, 11.832], [4.597, 8.189, 6.065], [6.177, 4.528, 8.003], [0.676, 4.201, 8.629], [4.087, 2.367, 10.221], [8.748, 3.639, 7.905], [8.982, 10.395, 5.397], [0.635, 5.469, 12.408], [7.02, 6.079, 10.139], [1.889, 9.407, 6.966], [8.011, 6.479, 7.889], [9.894, 2.095, 9.78], [7.788, 0.62, 9.175], [2.144, 4.093, 9.291], [4.516, 2.015, 8.669], [1.474, 2.896, 15.122], [9.978, 0.842, 7.614], [9.97, 1.032, 5.998], [5.452, 10.163, 7.714], [8.366, 7.775, 5.574], [2.471, 2.678, 10.05], [2.732, 6.909, 7.271], [1.814, 9.314, 11.388], [0.962, 0.732, 5.39], [4.551, 0.463, 13.847], [4.32, 1.131, 11.256], [2.925, 8.552, 12.304], [9.45, 2.54, 5.638], [2.49, 1.681, 7.128], [7.068, 8.02, 11.99], [7.912, 9.303, 5.916], [6.016, 9.075, 11.431], [6.24, 9.108, 9.839], [9.066, 6.73, 6.629], [7.159, 6.438, 11.706], [4.341, 6.862, 6.926], [4.889, 5.607, 6.021], [5.371, 1.017, 12.51], [9.337, 5.275, 5.947], [9.737, 3.624, 9.195], [6.49, 10.438, 12.129], [0.046, 7.358, 6.959], [2.345, 5.2, 10.433], [9.187, 4.402, 10.471], [7.828, 9.237, 7.549], [9.589, 9.479, 21.123], [2.893, 7.99, 16.571], [10.398, 4.167, 17.098], [0.202, 0.73, 20.844], [6.92, 7.729, 22.214], [5.769, 2.479, 22.654], [4.33, 2.478, 21.134], [2.961, 9.471, 22.596], [6.549, 4.535, 14.301], [0.517, 5.98, 22.66], [10.409, 7.591, 13.781], [5.77, 5.983, 22.654], [3.578, 0.768, 16.427], [9.547, 2.58, 19.03], [6.921, 4.23, 22.22], [2.96, 5.974, 22.608], [4.125, 9.465, 18.996], [0.202, 4.228, 20.847], [9.586, 2.48, 21.126], [2.782, 4.255, 15.429], [2.924, 0.728, 20.649], [5.449, 4.228, 20.838], [2.961, 2.47, 22.612], [7.539, 8.623, 17.358], [9.588, 5.98, 21.122], [4.33, 2.881, 14.795], [0.517, 2.477, 22.663], [1.834, 5.911, 15.104], [4.747, 4.777, 16.38], [6.46, 3.887, 18.03], [8.012, 6.04, 17.203], [5.144, 4.112, 12.82], [1.061, 4.327, 18.661], [10.032, 0.887, 16.591], [1.282, 7.73, 15.28], [5.451, 7.726, 20.828], [4.332, 5.976, 21.133], [2.927, 7.716, 20.648], [8.208, 2.483, 22.592], [10.082, 2.609, 15.636], [10.473, 7.861, 16.746], [4.275, 6.21, 19.002], [1.669, 7.725, 22.233], [1.668, 4.224, 22.239], [8.177, 4.229, 20.635], [2.671, 8.799, 13.901], [9.114, 7.633, 18.096], [8.177, 0.734, 20.634], [6.918, 0.73, 22.217], [9.603, 5.768, 19.059], [3.174, 0.727, 18.446], [8.208, 9.48, 22.584], [2.761, 7.849, 18.513], [1.56, 2.013, 18.608], [0.037, 0.663, 18.455], [2.925, 4.217, 20.655], [0.518, 9.477, 22.661], [4.334, 9.476, 21.126], [9.567, 9.455, 19.032], [1.67, 0.726, 22.235], [8.231, 3.222, 16.383], [0.205, 7.73, 20.839], [6.326, 3.52, 15.88], [5.769, 9.479, 22.647], [8.209, 5.983, 22.586], [1.64, 9.836, 18.406], [8.179, 7.727, 20.632], [4.287, 2.414, 19.012], [6.031, 1.435, 15.852], [5.447, 0.73, 20.832], [8.457, 4.236, 18.186], [4.518, 4.366, 18.349], [6.597, 6.879, 15.858], [1.6, 6.224, 18.721], [9.209, 3.351, 12.203], [9.303, 2.364, 13.889], [2.665, 4.094, 17.468], [4.59, 8.104, 14.886], [6.126, 2.367, 12.843], [6.949, 10.353, 16.721]]}, "structure_after_r2SCAN": {"cell_angstrom": [10.5, 10.5, 28.0], "elements": "O O O O O Si Si O Si Si Si O Si Si O O O Si O Si Si O O Si Si Si O O O O O Si O O O O O O O O Si O O O Si O O O O O O O O Si O O O Si Si O Si Si Si O Si O Si O O O O O Hf O O O Hf O Hf O O O O O O O Hf O O O Hf Hf O O O O Hf O O O O O O Hf Hf O Hf O Hf O O Hf O O Hf Hf O O Hf O Hf O Hf O Hf O Hf O O Hf O Hf O O Hf O O O O O O O Hf Hf Hg O Hg O O Hg O Hg", "tags": "10101100000011110010110100110001001100111010000101011100101101001011011021122222121211221221222121211111111222211122211221121112221212122121121111111111", "positions_angstrom": [[10.13, 7.739, 11.119], [6.463, 9.793, 5.337], [8.446, 6.138, 12.436], [7.145, 3.904, 5.717], [5.693, 5.936, 12.262], [9.399, 0.748, 9.109], [5.062, 9.721, 6.175], [4.737, 3.018, 6.261], [2.286, 0.317, 6.254], [1.471, 7.931, 7.523], [6.609, 5.971, 8.61], [3.157, 4.156, 7.991], [2.096, 5.589, 11.975], [9.938, 6.816, 12.432], [1.282, 8.11, 9.119], [2.965, 4.63, 13.006], [5.326, 6.929, 8.235], [5.747, 4.28, 6.452], [2.717, 7.051, 12.09], [3.699, 2.698, 7.45], [0.558, 8.828, 10.362], [4.778, 3.7, 10.837], [3.79, 0.089, 5.618], [4.211, 1.378, 15.253], [8.681, 3.822, 6.285], [6.807, 9.943, 8.604], [10.083, 10.022, 9.895], [4.379, 8.967, 11.87], [4.597, 8.189, 6.065], [6.177, 4.528, 8.003], [0.676, 4.201, 8.629], [4.066, 2.395, 10.199], [8.748, 3.639, 7.905], [8.982, 10.395, 5.397], [0.526, 5.583, 12.385], [6.98, 6.143, 10.145], [1.889, 9.407, 6.966], [8.011, 6.479, 7.889], [9.863, 2.129, 9.788], [7.76, 0.656, 9.15], [2.135, 4.117, 9.276], [4.516, 2.015, 8.669], [1.132, 3.056, 15.075], [9.978, 0.842, 7.614], [9.97, 1.032, 5.998], [5.452, 10.163, 7.714], [8.366, 7.775, 5.574], [2.462, 2.712, 10.055], [2.732, 6.909, 7.271], [1.734, 9.379, 11.357], [0.962, 0.732, 5.39], [4.419, 0.539, 13.885], [4.304, 1.227, 11.305], [2.836, 8.637, 12.286], [9.45, 2.54, 5.638], [2.49, 1.681, 7.128], [6.948, 8.105, 12.068], [7.912, 9.303, 5.916], [5.941, 9.198, 11.476], [6.224, 9.194, 9.897], [9.066, 6.73, 6.629], [7.053, 6.541, 11.689], [4.341, 6.862, 6.926], [4.889, 5.607, 6.021], [5.291, 1.129, 12.604], [9.337, 5.275, 5.947], [9.733, 3.648, 9.182], [6.418, 10.554, 12.219], [0.046, 7.358, 6.959], [2.292, 5.247, 10.409], [9.176, 4.481, 10.424], [7.828, 9.237, 7.549], [9.183, 9.637, 21.036], [2.695, 8.157, 16.526], [10.052, 4.29, 17.058], [-0.204, 0.887, 20.756], [6.514, 7.886, 22.127], [5.363, 2.637, 22.566], [3.924, 2.635, 21.046], [2.555, 9.628, 22.508], [6.287, 4.95, 14.464], [0.111, 6.137, 22.572], [10.17, 7.69, 13.76], [5.364, 6.14, 22.566], [3.23, 0.853, 16.372], [9.17, 2.705, 18.942], [6.515, 4.388, 22.132], [2.554, 6.132, 22.52], [3.704, 9.605, 18.912], [-0.204, 4.385, 20.759], [9.18, 2.637, 21.039], [2.502, 4.351, 15.379], [2.518, 0.885, 20.561], [5.043, 4.385, 20.75], [2.555, 2.627, 22.525], [7.412, 8.486, 16.563], [9.182, 6.137, 21.035], [4.078, 2.963, 14.835], [0.111, 2.634, 22.576], [1.693, 6.083, 14.998], [4.419, 4.955, 16.332], [6.101, 4.014, 17.959], [7.782, 6.112, 17.118], [4.952, 4.241, 12.736], [0.724, 4.392, 18.614], [9.577, 0.981, 16.518], [1.07, 7.859, 15.18], [5.045, 7.883, 20.741], [3.926, 6.133, 21.046], [2.521, 7.873, 20.56], [7.802, 2.641, 22.504], [9.746, 2.735, 15.606], [10.409, 7.912, 16.807], [3.872, 6.368, 18.928], [1.263, 7.882, 22.145], [1.262, 4.382, 22.152], [7.771, 4.387, 20.547], [2.496, 8.866, 13.869], [8.875, 7.704, 17.959], [7.771, 0.891, 20.547], [6.512, 0.888, 22.129], [9.276, 5.937, 18.976], [2.792, 0.884, 18.399], [7.802, 9.638, 22.497], [2.269, 8.067, 18.484], [1.153, 2.146, 18.481], [-0.396, 0.799, 18.39], [2.519, 4.375, 20.568], [0.112, 9.635, 22.573], [3.928, 9.633, 21.038], [9.065, 9.563, 18.841], [1.264, 0.883, 22.147], [7.886, 3.356, 16.334], [-0.201, 7.888, 20.751], [5.986, 3.631, 15.926], [5.363, 9.637, 22.559], [7.803, 6.141, 22.499], [1.216, 9.974, 18.362], [7.773, 7.885, 20.544], [3.884, 2.567, 18.915], [5.741, 1.528, 15.952], [5.041, 0.887, 20.744], [8.119, 4.35, 18.16], [4.142, 4.535, 18.303], [6.661, 6.798, 15.42], [1.261, 6.317, 18.686], [9.055, 3.429, 12.134], [8.985, 2.512, 13.855], [2.318, 4.244, 17.398], [4.307, 8.064, 15.116], [5.962, 2.524, 13.029], [6.817, 10.35, 16.299]]}, "run_times": ["melt and quench of 2 cells with the learned potential PET-MAD, 64 runs (152 atoms): 1,968 to 5,319 s each on 4 vCPUs (AMD EPYC, Intel Xeon).", "r²SCAN relaxation, 122 runs (152 atoms): 125 to 1,780 s each on 16 vCPUs (AMD EPYC, Intel Xeon).", "HSE06 single point, 4 runs (152 atoms): 335 to 426 s each on 16 vCPUs (AMD EPYC)."]}